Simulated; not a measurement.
{"title": "In(CH₃)₂* → InCH₃* + CH₃*, at two bonded surface atoms (Ga–CH₃ and P–In(CH₃)₂) on GaP(110)", "sort": "decomposition of an adsorbed fragment", "process": "epitaxy on GaP from the vapour, or its doping, pretreatment or contamination", "equation": "In(CH₃)₂* → InCH₃* + CH₃*", "surface": "GaP(110): unreconstructed, and the face of cleavage rather than the usual one of growth. It is clean but for the reacting site. The site is two bonded surface atoms (Ga and P), of which the first bears CH₃ and the second In(CH₃)₂. In the equation, * marks a group on the surface.", "series": [{"series": "decomposition of an adsorbed fragment, as the reaction changes (crystal: GaP; face: (110); cover of the other sites: none; site: two bonded surface atoms; group's atom: the anion; other atom's group: CH₃)", "what_changes": "the reaction", "here": "In(CH₃)₂* → InCH₃* + CH₃*, at two bonded surface atoms (Ga–CH₃ and P–In(CH₃)₂)"}, {"series": "decomposition of an adsorbed fragment, as the crystal changes (reaction: In(CH₃)₂* → InCH₃* + CH₃*; face: (110); cover of the other sites: none; site: two bonded surface atoms; group's atom: the anion; other atom's group: CH₃)", "what_changes": "the crystal", "here": "GaP, at two bonded surface atoms (Ga–CH₃ and P–In(CH₃)₂)"}], "method": {"slab": "The slab has 5 atomic layers, and was built at the bulk's r²SCAN+rVV10 lattice constants. Its lowest layer is held, as is the underside's ending of H. The top's reconstruction and cover were chosen, and weren't tested against others. For this record DFT relaxed all but the 24 held atoms of the slab's 85 (Ga₃₀InP₃₀C₃H₂₁), in a periodic cell of 11.53 by 10.87 Å at 90° (1.25 nm²) that is 27.5 Å high.", "dft": "Plane-wave PAW DFT in our DFT code, with a cutoff of 510 eV (around which the plane waves fade out), a 2×2 mesh of k-points shifted from Γ by 0.5 and 0.5 of a step, Gaussian smearing of 0.02 eV and a dipole correction. Structures were converged on r²SCAN+rVV10's own forces, to 0.03 eV/Å unless a doubt says otherwise, by our optimiser, in which a learned potential only chooses the next point. Each energy is then a single point with a search for lower electronic states, magnetic ones included. The values in HSE06-D3(BJ), rev-vdW-DF2, RPBE and ωB97M-V are such single points on r²SCAN+rVV10's structures, and not those methods' own minima or saddles. RPBE has no dispersion term, so can put a state that dispersion binds, as it does a large adsorbed molecule, far too high.", "search": "Paths were searched with the potential PET-MAD (PET-MAD-S 1.6, learned from r²SCAN without spin), with D3(BJ) added. From 17 choices of reacting atoms it relaxed 112 poses with the bonds half made, tried to climb from 19 of them to saddles, and drove the bonds from 10 other starts, and found 7 paths, repeats included. The choices were of these sorts: the group's CH₃ moves to a surface Ga atom that is bonded to its site, and its In atom bonds to a surface Ga atom that is bonded to its site; the group's CH₃ moves to a surface Ga atom that is bonded to its site, and its In atom bonds to a surface Ga atom that is three or more bonds from its site; the group's CH₃ moves to a surface Ga atom that is bonded to its site, and its In atom bonds to a surface P atom that is two bonds from its site; the group's CH₃ moves to a surface Ga atom that is three or more bonds from its site, and its In atom bonds to a surface Ga atom that is bonded to its site; the group's CH₃ moves to a surface Ga atom that is three or more bonds from its site, and its In atom bonds to a surface Ga atom that is three or more bonds from its site; the group's CH₃ moves to a surface Ga atom that is three or more bonds from its site, and its In atom bonds to a surface P atom that is two bonds from its site; the group's CH₃ moves to a surface P atom that is two bonds from its site, and its In atom bonds to a surface Ga atom that is bonded to its site; the group's CH₃ moves to a surface P atom that is two bonds from its site, and its In atom bonds to a surface Ga atom that is three or more bonds from its site. 2 of the lowest paths were then tried in DFT. The record gives one that runs downhill from the gas if there is one, and otherwise the lowest, preferring those without side reactions. Each saddle has a negative curvature in DFT, and was followed down on both sides. A lower path, or another reaction altogether, may exist. For the starting surface, DFT also began from a like step's form, with this step's elements put in and relaxed on a learned potential.", "zero_point_terms": "They are harmonic, from the vibrations of 17 atoms at and around the reacting bonds, with all the others held. Each is for r²SCAN+rVV10's own states, and needn't suit a method whose value is between others.", "warnings": "The optimiser's points go through the program's interface for dynamics, which can warn of a trajectory's energy whenever the search jumps to an unrelated structure. A real change of electronic state at a given structure shows against its single point, and is then listed as a doubt."}, "known_errors": ["This sort of step missed our check against measurements. Against a barrier that we estimated from the measured lifetime of SiH₃ on Si(001) and an assumed prefactor, with zero-point terms added and the lowest of our mechanisms, r²SCAN+rVV10 was 0.34 eV too low (36% of its size). On the same structures the error was 0.34 eV (37%) in HSE06-D3(BJ), 0.53 eV (56%) in rev-vdW-DF2, 0.40 eV (43%) in RPBE.", "In 94 random steps of this kind, a second search with two to four times the tries found a path more than 0.1 eV lower, or one with no barrier, in 6, where barriers averaged 1.0 eV. Six slower ones hadn't ended, and neither search can find a mechanism that wasn't among its routes.", "On our structures, mostly of non-metals, VASP's single points repeated 133 of r²SCAN+rVV10's barriers to 0.008 eV on average (1% of their mean size), and 159 reaction energies to 0.012 eV (1%). A finer k-mesh moved such values by under 0.01 eV on average (under 1%), and by 0.17 eV at most.", "Energies are electronic ones, extrapolated to no smearing, with no zero-point, thermal or entropy terms and no spin–orbit coupling. They hold for this slab and coverage, and the slab's size wasn't varied for this case."], "doubts": ["Some of these results are doubtful; see the notes after them."], "reacting_bonds": {"site_and_mechanism": "the group's CH₃ moves to a surface Ga atom that is three or more bonds from its site, and its In atom bonds to a surface Ga atom that is three or more bonds from its site", "bonds_to_break": ["In77–C78"]}, "outcome": "One saddle was found on the path.", "values": [{"quantity": "barrier"}, {"quantity": "reverse barrier"}, {"quantity": "reaction energy", "definition": "The energy of the path's end less that of the surface before the step. It's negative where the step releases energy. The product is the minimum in which this path ends, and may not be the lowest.", "eV": {"HSE06-D3(BJ)": 0.25, "rev-vdW-DF2": 0.25, "RPBE": 0.52, "ωB97M-V": 0.4}, "zero_point_term_to_add_eV": {"r²SCAN+rVV10": 0.01}}, {"quantity": "reaction energy to the lowest product found", "definition": "The same equation's energy, to the lowest product of a separate search over sites and conformers, which a learned potential proposed and DFT relaxed. No path to that product was calculated. This case's series take this value. Its route or site, before it relaxed: the group's CH₃ moves to a surface P atom that is two bonds from its site, and its In atom bonds to a surface Ga atom that is bonded to its site. In it P1 is bonded to C82, Ga6, Ga13 and Ga4; Ga4 is bonded to P2, P16, P1 and In77; In77 is bonded to C78, Ga4, P8 and P7; C82 is bonded to H85, H83, H84 and P1.", "eV": {"r²SCAN+rVV10": -0.64, "HSE06-D3(BJ)": -0.66, "rev-vdW-DF2": -0.71, "RPBE": -0.55, "ωB97M-V": -0.54}, "agreement": "The slab's 4 methods with dispersion agree on the sign, and span 0.17 eV, or 27% of r²SCAN+rVV10's value. RPBE, without dispersion, has the same sign as r²SCAN+rVV10."}], "notes": ["DFT reached a form of the surface 0.04 eV below the one that it began from, and energies count from the lower. A state that doesn't share that form may be too high by about as much."], "states": {"about": "All of these are r²SCAN+rVV10's, unless a key names another method. An atom's number is its place in the cell, and a bonded neighbour is any atom within about 1.3 times the sum of the covalent radii, which at a saddle can be a mere contact. Energies count from the surface before the step, with any arriving gas far away. An imaginary wavenumber is from DFT's curvature along a direction that the optimiser's model gave, so its size is a lower limit. A slab's gap and edges are those of the whole thin slab at its k-points, surface states and underside included, so they aren't the material's own. Those points omit Γ, so they can overstate even the slab's gap, and serve only to compare states. The dipole is the whole cell's, and is positive where its positive end is on top.", "in_order": [{"state": "the surface before the step", "is": "a minimum", "energy_eV": 0.0, "lengths_Å": {"C78–Ga10": 6.5, "In77–Ga11": 5.75, "In77–C78": 2.16}, "bonded_neighbours_Å": {"Ga10": "P8 2.31, P7 2.31, P22 2.32", "Ga11": "P9 2.31, P8 2.31, P23 2.32", "In77": "C82 2.15, C78 2.16, P2 2.68, P1 2.84", "C78": "H80 1.09, H79 1.09, H81 1.09, In77 2.16"}, "bader_charges_e": {"Ga10": 0.85, "Ga11": 0.83, "In77": 1.17, "C78": -0.36}, "gap_eV": {"r²SCAN+rVV10": 1.9, "HSE06-D3(BJ)": 2.37}, "band_edges_from_the_vacuum_eV": {"r²SCAN+rVV10": {"highest_filled": -5.31, "lowest_empty": -3.41}, "HSE06-D3(BJ)": {"highest_filled": -5.58, "lowest_empty": -3.21}}, "dipole_e_Å": 0.07}, {"state": "the path's start", "is": "a minimum", "energy_eV": 0.04, "lengths_Å": {"C78–Ga10": 3.19, "In77–Ga11": 3.67, "In77–C78": 2.16}, "other_bonds_since_the_reactants": "P1–In77 parted"}, {"state": "the saddle", "is": "a saddle", "energy_eV": 0.48, "lengths_Å": {"C78–Ga10": 2.02, "In77–Ga11": 3.26, "In77–C78": 2.94}, "angles_deg": {"In77–C78–Ga10": 90, "C78–In77–Ga11": 98}, "imaginary_wavenumber_per_cm": 29, "bonded_neighbours_Å": {"Ga10": "C78 2.02, P8 2.38, P7 2.38, P22 2.39", "Ga11": "P8 2.28, P9 2.29, P23 2.37, In77 3.26", "In77": "C82 2.14, P2 2.45, Ga11 3.26", "C78": "H80 1.09, H79 1.09, H81 1.10, Ga10 2.02"}, "bader_charges_e": {"Ga10": 0.99, "Ga11": 0.77, "In77": 1.1, "C78": -0.44}, "gap_eV": {"r²SCAN+rVV10": 1.56, "HSE06-D3(BJ)": 2.01}, "dipole_e_Å": 0.2, "other_bonds_since_the_reactants": "P1–In77 parted"}, {"state": "the path's end", "is": "a minimum", "lengths_Å": {"C78–Ga10": 1.98, "In77–Ga11": 3.33, "In77–C78": 4.11}, "bonded_neighbours_Å": {"Ga10": "C78 1.98, P8 2.38, P7 2.39, P22 2.40", "Ga11": "P8 2.26, P9 2.30, P23 2.39", "In77": "C82 2.16, P2 2.58, P3 2.62, P23 3.07", "C78": "H79 1.09, H80 1.09, H81 1.09, Ga10 1.98"}, "bader_charges_e": {"Ga10": 1.03, "Ga11": 0.78, "In77": 1.09, "C78": -0.39}, "gap_eV": {"r²SCAN+rVV10": 1.59, "HSE06-D3(BJ)": 2.05}, "dipole_e_Å": 0.08, "other_bonds_since_the_reactants": "P3–In77 and P23–In77 formed, and P1–In77 parted"}]}, "structures": {"about": "Positions in Å of the reacting groups and the atoms that hold them, with the vacuum along +z. The slab is periodic in its plane, so two bonded atoms may be printed a cell apart. The minima and saddles are r²SCAN+rVV10's.", "the path's start": "P2 3.87 12.12 14.96; P3 7.69 11.99 15.16; P7 -0.01 6.58 15.14; P8 3.84 6.64 15.17; P9 7.70 6.59 15.15; Ga10 1.90 7.73 14.54; Ga11 5.79 7.74 14.56; P22 1.92 9.46 13.01; P23 5.78 9.47 13.02; In77 3.75 10.08 16.51; C78 1.82 9.42 17.23; H79 1.02 9.54 16.50; H80 1.88 8.40 17.60; H81 1.57 10.09 18.07; C82 5.68 9.45 17.26", "the saddle": "P2 3.88 12.25 14.78; P3 7.63 11.99 15.15; P7 0.06 6.62 15.16; P8 3.83 6.60 15.14; P9 7.75 6.56 15.13; Ga10 1.95 8.06 15.02; Ga11 5.80 7.60 14.54; P22 1.92 9.42 13.06; P23 5.76 9.47 13.09; In77 4.59 10.25 16.01; C78 1.94 9.20 16.69; H79 0.91 9.16 17.05; H80 2.56 8.77 17.48; H81 2.13 10.27 16.58; C82 5.53 9.09 17.54", "the path's end": "P2 3.98 12.20 14.89; P3 7.55 12.16 14.93; P7 0.03 6.58 15.16; P8 3.79 6.56 15.12; P9 7.73 6.56 15.13; Ga10 1.92 8.04 15.07; Ga11 5.74 7.57 14.57; P22 1.93 9.41 13.10; P23 5.75 9.45 13.10; In77 5.71 10.61 15.95; C78 1.95 9.13 16.73; H79 0.96 9.51 16.96; H80 2.29 8.50 17.55; H81 2.62 9.99 16.64; C82 5.76 9.15 17.54"}, "notes_on_the_results": {"doubts": ["As relaxed, the surface differs from the surface as it was built and described: it has gained 1 P–In bond."]}, "run_times": ["relaxations with the learned potential PET-MAD and D3(BJ) (85 atoms): 178 s on 8 vCPUs (AMD EPYC).", "search for the step's paths with the learned potential PET-MAD and D3(BJ) (85 atoms): 1,660 s on 16 vCPUs (Intel Xeon).", "r²SCAN+rVV10 relaxation in our DFT code, with the learned potential PET-MAD choosing the steps, 5 runs (85 atoms): 75 to 144 s each on 16 vCPUs (AMD EPYC, AMD EPYC 9755, Intel Xeon).", "r²SCAN+rVV10 single point in our DFT code, with a search for lower electronic states, 8 runs (85 atoms): 79 to 392 s each on 16 vCPUs (AMD EPYC, AMD EPYC 9755, Intel Xeon, Intel Xeon 6975P-C, Intel Xeon Platinum 8259CL).", "r²SCAN+rVV10 search for saddles and their ends in our DFT code, with the learned potential PET-MAD choosing the steps (85 atoms): 1,474 s on 16 vCPUs (AMD EPYC).", "rev-vdW-DF2 single point in our DFT code, with a search for lower electronic states, 2 runs (85 atoms): 64 to 142 s each on 16 vCPUs (AMD EPYC, AMD EPYC 9755).", "RPBE single point in our DFT code, with a search for lower electronic states, 2 runs (85 atoms): 86 to 248 s each on 16 vCPUs (Intel Xeon, Intel Xeon 6975P-C).", "HSE06-D3(BJ) single point in our DFT code, with a search for lower electronic states, 2 runs (85 atoms): 22 to 37 s each on one H100.", "ωB97M-V single point in our DFT code, with a search for lower electronic states, 2 runs (85 atoms): 49 to 50 s each on one H100.", "rev-vdW-DF2 single points on 2 structures in our DFT code, with a search for lower electronic states (85 atoms): 154 s on 16 vCPUs (AMD EPYC).", "RPBE single points on 2 structures in our DFT code, with a search for lower electronic states (85 atoms): 114 s on 16 vCPUs (AMD EPYC).", "HSE06-D3(BJ) single points on 2 structures in our DFT code, with a search for lower electronic states (85 atoms): 1,303 s on 16 vCPUs (Intel Xeon 6975P-C).", "ωB97M-V single points on 2 structures in our DFT code, with a search for lower electronic states (85 atoms): 4,124 s on 16 vCPUs (AMD EPYC).", "r²SCAN+rVV10 force constants by finite differences in our DFT code, 3 runs (85 atoms): 999 to 2,954 s each on 16 vCPUs (AMD EPYC, AMD EPYC 9755).", "search for the lowest product with the learned potential PET-MAD and D3(BJ) (85 atoms): 365 s on 16 vCPUs (AMD EPYC)."]}